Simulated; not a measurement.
{"formula": "GdYS3", "space_group": "Pnma", "property": "Mössbauer parameters", "of": {"nucleus": "155Gd"}, "method": {"name": "r²SCAN", "program": "dft", "known_error": "In our tests its isomer shifts missed 17 measured ones by 0.02 mm/s on average, of a range of 0.7."}, "notes": ["The parameters are for atoms at rest. Velocities are for the γ ray of 86.5 keV. The coupling is eQVzz, for the ground level's tabulated quadrupole moment Q of +1270 mb (Stone, IAEA, INDC(NDS)-0833, 2021).", "The isomer shift is against a source in SmPd₃, from the density at the nucleus by a straight line that is fitted to the measured shifts of 17 sites. Thirteen of those sites are in closely related silicides, and none is in an oxide. In our tests on three metals, Vzz was 0.4 to 1.6 times the measured one.", "Spin–orbit coupling is left out, which can move the gradients at and beside Gd. In our tests it moved some heavy elements' by next to nothing, and Bi's in Bi₂Se₃ by over half.", "The gradients are those of the magnetic state, whose order, uneven filling of the orbitals or slight distortion can give a site a gradient or an asymmetry that the structure's symmetry forbids.", "The remaining notes are on the crystal's structure and ground state.", "The gap in r²SCAN is typically 20 to 30% too narrow, by our tests.", "r²SCAN can choose the wrong magnetic order, or give one to a crystal that really has none."], "caution": "The crystal's structure or ground state is in some doubt; see the notes after the results.", "values": {"sites": {"Gd": {"isomer_shift_mm_per_s": 0.61, "quadrupole_coupling_mm_per_s": -4.22, "Vzz_1e21_V_per_m2": -9.59, "asymmetry": 0.26, "Vzz_axis": "along b"}}}, "structure": {"cell": {"a": 7.345, "b": 3.92, "c": 15.244}, "sites": [["Gd", "4c", 0.1419, 0.25, 0.2038], ["Y", "4c", 0.2671, 0.25, 0.9572], ["S", "4c", 0.0113, 0.25, 0.3932], ["S", "4c", 0.1505, 0.25, 0.7822], ["S", "4c", 0.3756, 0.25, 0.5663]], "relaxed_in": "r²SCAN", "starting_structure": "a guess, made by putting other elements into another crystal's structure, and relaxing or resizing it with learned potentials"}, "ground_state": {"method": "r²SCAN", "program": "dft", "energy_above_hull_meV_per_atom": 5, "magnetic_order": "antiferromagnetic"}, "notes_on_the_results": {"notes": ["No hyperfine field is given, since in our tests at Eu and Gd its contact part was 3 to 8 times the whole measured field.", "The remaining notes are on the crystal's structure and ground state.", "Only estimates put some other structures of this formula higher, so one may still be lower. They rest partly on a stored DFT result in the DFT code's r²SCAN+rVV10, shifted by a fit to the scale of the DFT code's r²SCAN, and partly on a structure that a learned potential relaxed, and DFT didn't."]}, "run_times": {"this_property": ["r²SCAN single point with electric field gradients (20 atoms, 100 k-points, spin-polarised): 55 s on 16 vCPUs (Intel Xeon)."]}}